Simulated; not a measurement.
{"formula": "GaSb", "crystal": "GaSb", "space_group": "F-43m", "property": "how much a point defect lowers the lattice thermal conductivity", "of": {"defect": "F on Sb's site", "site": "4c (0.25, 0.25, 0.25)", "charge": 0, "unpaired_electrons": 0, "guest's_distance_from_that_site_in_r²SCAN_Å": 1.3, "masses_amu": {"F": 19.0, "Sb": 121.8}, "1e20_per_cm3_as_percent_of_the_atoms": 0.29}, "series": ["Defects on Sb's site in GaSb, at a charge of 0, as scatterers of heat", "F on Sb's site in GaSb, at each charge, as a scatterer of heat", "F on Sb's site in different crystals, at a charge of 0, as a scatterer of heat"], "method": {"programs": "VASP 6.6.1 for the forces, phono3py 4.13 for three-phonon scattering and the Boltzmann equation, FourPhonon 1.3 for four-phonon scattering, and our own scripts for the sum over the three lowest branches, isotope scattering (by Tamura's formula), relaxations, force constants and T-matrix", "steps": ["The defect's spin and starting structure were taken from a separate search of ours in VASP, among several structures. By that search's energies in r²SCAN+rVV10, set against HSE06's band edges, this is its stable charge for Fermi levels from 0 to 0.43 eV above the valence-band top, in a gap of 0.88 eV.", "It was relaxed in r²SCAN in supercells of 64 and 216 sites, and from r²SCAN's structure in HSE06 and in PBEsol in 64, each at that method's own lattice constants. Since one k-point can distort a defect in the small supercell, r²SCAN relaxed it there with 4 symmetric ones, and the force that one alone then leaves was taken out of the other two methods' relaxations. Its distances and stretching constants are given for the large supercell in r²SCAN, and for the small one in the other two.", "In each of those, force constants were calculated for the guest and its first neighbours, and for any far-moved or spin-bearing atoms and their neighbours, by moves of ±0.02 Å, with symmetry used for equivalent atoms. In r²SCAN's small supercell that was done for the nearest 22 atoms, out to about the second neighbours, and every method takes the outer ones' part from there. HSE06 and PBEsol take the change from the small supercell to the large one from r²SCAN. Further out, to about 12 Å, the change in the force constants comes from the defect's strain and the pure crystal's third-order constants.", "Each phonon's rate of scattering is the T-matrix's, which holds to all orders for one defect in an endless crystal (after Mingo and others, 2010). It's averaged over the defect's orientations, multiplied by the concentration, and added to the phonon's other rates. A rate that is given for a frequency is a weighted mean over the phonons within about 12% of it, each scaled to it as the fourth power (or within about 20% and as the square, for the pure crystal's). So near a sharp resonance it can be far from the rate at that very frequency. Mass and bonds interfere, so their separate parts don't add up to the whole. A resonance here is a frequency at which one scattering channel's phase shift rises through an odd multiple of π/2, where that channel scatters as strongly as it can. It may be sharp or very broad, and is counted only if the shift goes on by at least 0.1π before it falls back. The shifts are found with the crystal's spectrum smoothed over about 0.2% of its highest frequency, so a resonance that needs a sharper feature of that spectrum, such as a flat band's edge, isn't counted. In 200 tests on coarser grids of frequencies and wavevectors, 96% gave the same result within 3%. In the others the lowest resonance moved by up to 60%, or was found on only one grid.", "The pure crystal was relaxed in each method, at 0 K and with no thermal expansion. HSE06's was relaxed in r²SCAN with the hybrid's change in the forces and stress added, as found in a supercell of 64 atoms.", "Its harmonic force constants come from moving each atom by ±0.02 Å, in r²SCAN in a supercell of 216 atoms. HSE06's and PBEsol's are those, plus the method's own difference from r²SCAN in 64 atoms. Each supercell has one k-point, away from Γ, and a cutoff of 420 eV. The host's Ga has its d shell in the PAW core. The dipoles' long-range part has VASP's Born charges in PBEsol, and the electronic permittivity in r²SCAN from our DFT code. It's multiplied by 1.07 in HSE06 and 0.92 in PBEsol, as fitted to their distant force constants.", "Its third- and fourth-order constants were fitted to the forces in small, randomly shaken supercells, in r²SCAN and in PBEsol. HSE06 has no fit of its own. It takes r²SCAN's, with the third order multiplied by 1.07, the ratio of the two methods' cubic forces in one shaken supercell.", "The conductivity is the lattice's alone, with three-phonon, four-phonon and natural isotope scattering, and is a mean over directions unless one is named. Relaxation times were summed over a mesh of 29,791 wavevectors, except in the three lowest branches, which our own script summed over 6,000 distinct ones that crowd towards Γ. There the three- and four-phonon rates are interpolated, with the three-phonon ones near Γ calculated on meshes two and four times as fine. For longer waves than were calculated, both are taken to fall as the square of the frequency. What the full solution of the Boltzmann equation adds to the relaxation times' result was taken from a mesh of 9,261 wavevectors, and the tunnelling between branches was added."], "known_error": "This method missed our pass mark against measurements at 300 K. For 11 impurities that give few free carriers, r²SCAN's added thermal resistivity is typically off by a factor of 1.6, either way, where the mark was 1.5. The worst three are off by 2.5 to 3, and the conductivity itself typically by 22%. Of 21 pairs of their samples that differ clearly, 15 are in the right order. A twelfth impurity gave no result. The change in the force constants is cut off beyond the nearest atoms, in every method alike. Against r²SCAN's own forces for a frozen sound wave, on ten dopants, that put the bonds' part of the scattering off by about 10% in the middle of the acoustic band, and by a typical factor of 1.5 (2.7 at worst) at the lowest frequencies tested, either way. Against published calculations of 12 defects, r²SCAN's added resistivity is within 40% for nine. For three shallow dopants it's about two to four times smaller than theirs, which we haven't explained."}, "results": {"r²SCAN": {"mean_conductivity_at_300_K_W_per_m_K": {"pure": 36.0, "1e17 per cm³": 35.8, "1e18 per cm³": 34.7, "1e19 per cm³": 27.6, "1e20 per cm³": 12.8, "1e21 per cm³": 4.3}, "defects_per_cm3_that_lower_it_by": {"a tenth": 3.3e+18, "half": 4.4e+19}, "with_1e20_defects_per_cm3": {"fall_at_300_K_percent": 64, "added_thermal_resistivity_at_300_K_m_K_per_kW": 50, "conductivity_at_300_K_with_part_of_the_scattering_W_per_m_K": {"the change of mass alone": 27.2, "the change of the bonds alone": 11.5}, "other_conductivities_W_per_m_K": {"at 200 K": {"pure": 58.8, "with_defects": 16.5}, "at 400 K": {"pure": 25.2, "with_defects": 10.6}, "at 600 K": {"pure": 15.2, "with_defects": 7.98}, "with boundaries that limit free paths to 20 nm, at 300 K": {"pure": 4.6, "with_defects": 2.9}, "with boundaries that limit free paths to 100 nm, at 300 K": {"pure": 11.0, "with_defects": 4.96}, "with boundaries that limit free paths to 1000 nm, at 300 K": {"pure": 23.4, "with_defects": 8.26}}, "below_which_half_of_the_heat_is_carried_by_relaxation_times_at_300_K": {"frequency_THz": {"pure": 1.2}, "free_path_nm": {"pure": 530}}, "mean_scattering_rates_of_phonons_at_300_K_per_ns": {"0.5 THz": {"by_the_defects": 0.36, "by_their_mass_alone": 0.038, "by_their_bonds_alone": 0.35, "in_the_pure_crystal": 1.8}, "1 THz": {"by_the_defects": 7.7, "by_their_mass_alone": 0.66, "by_their_bonds_alone": 13, "in_the_pure_crystal": 2.5}, "1.5 THz": {"by_the_defects": 58, "by_their_mass_alone": 6.0, "by_their_bonds_alone": 87, "in_the_pure_crystal": 15}, "2 THz": {"by_the_defects": 93, "by_their_mass_alone": 28, "by_their_bonds_alone": 94}}}, "lowest_resonance": {"frequency_THz": 1.3}, "the_guest's_neighbours": [{"to": "2 Ga", "distance_Å": 2.04, "stretching_constant_eV_per_Å2": 1.9}, {"to": "2 Ga", "distance_Å": 3.23, "stretching_constant_eV_per_Å2": 0.0}], "Sb's_neighbours_in_the_pure_crystal": [{"to": "4 Ga", "distance_Å": 2.66, "stretching_constant_eV_per_Å2": 5.1}], "principal_stiffnesses_against_moving_that_atom_alone_eV_per_Å2": {"F": [1.4, 2.2, 4.8], "Sb in the pure crystal": [9.4, 9.4, 9.4]}}, "PBEsol": {"mean_conductivity_at_300_K_W_per_m_K": {"pure": 29.6, "1e17 per cm³": 29.4, "1e18 per cm³": 28.2, "1e19 per cm³": 21.7, "1e20 per cm³": 10.4, "1e21 per cm³": 3.58}, "defects_per_cm3_that_lower_it_by": {"a tenth": 2.4e+18, "half": 4e+19}, "with_1e20_defects_per_cm3": {"fall_at_300_K_percent": 65, "added_thermal_resistivity_at_300_K_m_K_per_kW": 63, "conductivity_at_300_K_with_part_of_the_scattering_W_per_m_K": {"the change of mass alone": 22.8, "the change of the bonds alone": 9.52}, "other_conductivities_W_per_m_K": {"at 200 K": {"pure": 49.8, "with_defects": 13.5}, "at 400 K": {"pure": 20.4, "with_defects": 8.49}, "at 600 K": {"pure": 11.8, "with_defects": 6.22}, "with boundaries that limit free paths to 20 nm, at 300 K": {"pure": 4.13, "with_defects": 2.53}, "with boundaries that limit free paths to 100 nm, at 300 K": {"pure": 9.46, "with_defects": 4.11}, "with boundaries that limit free paths to 1000 nm, at 300 K": {"pure": 19.6, "with_defects": 6.54}}, "below_which_half_of_the_heat_is_carried_by_relaxation_times_at_300_K": {"frequency_THz": {"pure": 1.2}, "free_path_nm": {"pure": 420}}, "mean_scattering_rates_of_phonons_at_300_K_per_ns": {"0.5 THz": {"by_their_mass_alone": 0.046, "in_the_pure_crystal": 1.9}, "1 THz": {"by_their_mass_alone": 0.85, "in_the_pure_crystal": 3.7}, "1.5 THz": {"by_the_defects": 73, "by_their_mass_alone": 8.2, "by_their_bonds_alone": 84, "in_the_pure_crystal": 24}, "2 THz": {"by_the_defects": 100, "by_their_mass_alone": 30, "by_their_bonds_alone": 99, "in_the_pure_crystal": 53}}}, "lowest_resonance": {"frequency_THz": 1.1}, "the_guest's_neighbours": [{"to": "2 Ga", "distance_Å": 2.06}, {"to": "1 Ga", "distance_Å": 3.16}, {"to": "1 Ga", "distance_Å": 3.18}], "Sb's_neighbours_in_the_pure_crystal": [{"to": "4 Ga", "distance_Å": 2.65, "stretching_constant_eV_per_Å2": 5.1}], "principal_stiffnesses_against_moving_that_atom_alone_eV_per_Å2": {"F": [1.1, 1.9, 4.8], "Sb in the pure crystal": [9.0, 9.0, 9.0]}}}, "structure": {"host": {"cell_in_Å": {"r²SCAN": {"a": 6.136}, "PBEsol": {"a": 6.127}}, "sites_in_r²SCAN": [["Ga", "4a", 0.0, 0.0, 0.0], ["Sb", "4c", 0.25, 0.25, 0.25]], "starting_structure": "a calculated one from the Materials Project"}, "the_guest's_place_in_r²SCAN_as_fractions_of_the_cell": [0.249, 0.037, 0.251], "nearby_atoms_in_r²SCAN_in_Å_from_the_guest_with_x_along_a_and_y_in_the_plane_of_a_and_b": [["F", 0.0, 0.0, 0.0], ["Ga", -1.4, -0.45, -1.41], ["Ga", 1.41, -0.45, 1.4], ["Ga", 1.02, 2.89, -1.02], ["Ga", -0.99, 2.91, 0.99], ["Sb", -3.09, -1.83, 0.05], ["Sb", -0.06, -1.83, 3.09], ["Sb", 3.1, -1.83, -0.07], ["Sb", 0.07, -1.83, -3.1], ["Ga", -1.55, -3.38, 1.55], ["Ga", 1.57, -3.38, -1.57], ["Sb", -2.79, 1.43, 2.79], ["Sb", 2.81, 1.41, -2.81], ["Sb", -2.91, 1.27, -2.93], ["Sb", 2.93, 1.27, 2.92]]}, "notes": {"on all the methods": ["These values are for this defect alone, spread at random, with no clusters or precipitates. The higher concentrations may be far more than the crystal can dissolve.", "In r²SCAN the guest has moved 1.3 Å off the site of the Sb that it replaces, so it isn't a plain substitution, and is more like an interstitial beside a vacancy.", "Spin–orbit coupling is left out.", "In r²SCAN, the added resistivity at 1e20 per cm³ changes by 1.9% without the finest mesh of wavevectors, by relaxation times, and by 1.1% if the second neighbours' own force constants come from the strain alone.", "In the small supercell, one k-point leaves a force of up to 0.12 eV/Å in r²SCAN on the structure that was relaxed with several. So the defect feels its periodic images strongly there, and the other methods' differences from r²SCAN are less sure.", "The pure crystal's band gap closes, or nearly so, at Γ in PBEsol. The supercells' k-points avoid Γ, and have a gap.", "The pure crystal's own force constants and scattering rates were calculated once beforehand, in 258 core-hours, which the runs below leave out."], "on PBEsol": ["Its highest filled level lies only 0.30 eV below the lowest empty one of that spin. The force constants are sensitive to that gap, and phonons may also scatter by exciting the electrons, which is left out."]}, "run_times": ["r²SCAN relaxation in VASP, 3 runs (64 to 216 atoms): 811 to 1,932 s each on 32 vCPUs (AMD EPYC, Intel Xeon).", "r²SCAN relaxation in VASP (64 atoms): 127 s on 16 vCPUs (AMD EPYC).", "r²SCAN force constants in VASP, 2 runs (64 atoms): 1,311 to 2,952 s each on 16 vCPUs (AMD EPYC, Intel Xeon).", "the change in the force constants, and the supercell's stability, 4 runs: 1 to 2 s each on 4 vCPUs (AMD EPYC).", "r²SCAN force constants in VASP, 12 runs (216 atoms): 1,541 to 3,088 s each on 32 vCPUs (AMD EPYC, Intel Xeon).", "the T-matrix, and the Boltzmann equation in phono3py, 3 runs: 266 to 302 s each on 16 vCPUs (AMD EPYC, Intel Xeon).", "the scattering's phase shifts, for any resonances, 3 runs: 76 to 120 s each on 16 vCPUs (AMD EPYC, Intel Xeon).", "HSE06 relaxation in VASP (64 atoms): 705 s on 16 vCPUs (Intel Xeon).", "HSE06 force constants in VASP, 4 runs (64 atoms): 953 to 2,815 s each on 16 vCPUs (AMD EPYC, Intel Xeon).", "PBEsol relaxation in VASP (64 atoms): 130 s on 16 vCPUs (AMD EPYC).", "PBEsol force constants in VASP (64 atoms): 1,151 s on 16 vCPUs (AMD EPYC)."]}